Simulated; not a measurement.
{"formula": "U2O3Cl4", "space_group": "C2/m", "property": "magnetic ordering temperature, exchange couplings and magnons", "method": {"name": "r²SCAN+rVV10 fit to collinear orders' energies, with a classical Monte Carlo", "program": "The DFT code and UppASD 6.0.2", "known_error": "Our tests had too few crystals with such spins to give its error."}, "notes": ["The couplings are from the energies of collinear orders, with the relaxed crystal held. 16 runs were made, in cells of up to 18 atoms. The k-meshes have 24 to 48 points.", "The Curie–Weiss temperature is much rougher than an ordering temperature, and can have the wrong sign where couplings compete.", "With the same couplings, quantum spins S would have mean-field and Curie–Weiss temperatures (S + 1)/S times as large as these classical ones.", "The remaining notes are on the crystal's structure and ground state.", "A partly filled 5f shell has several states in r²SCAN, and a calculation can end in one that is up to 0.1 eV per atom above the lowest, with another gap and another ranking of the magnetic orders.", "The ground state's moments on uranium are the spins alone, without the orbital moments that spin–orbit coupling brings. The real moments on uranium, and their order, may be quite different, or they may vanish.", "r²SCAN puts the filled 5f levels of uranium too high and the empty ones too low, so the real gap may be much wider than r²SCAN's, as it was by 1.5 to 2 eV in our tests of three dioxides.", "With spin–orbit coupling a gap in r²SCAN+rVV10 is usually too narrow, so it needn't be nearer the real one than the gap without.", "r²SCAN+rVV10 can choose the wrong magnetic order, or give one to a crystal that really has none."], "caution": "Some of these results are doubtful; see the notes after them.", "values": {"neel_temperature_K": null}, "structure": {"cell": {"a": 16.051, "b": 4.08, "c": 7.28, "beta": 119.79}, "sites": [["U", "4i", 0.0771, 0, 0.3245], ["O", "2a", 0, 0, 0], ["O", "4i", 0.4319, 0, 0.6822], ["Cl", "4i", 0.1021, 0, 0.7282], ["Cl", "4i", 0.2271, 0, 0.2823]], "relaxed_in": "r²SCAN+rVV10", "starting_structure": "a calculated one from the Alexandria database"}, "ground_state": {"method": "r²SCAN+rVV10", "program": "dft", "energy_above_hull_meV_per_atom": 42, "magnetic_order": "antiferromagnetic"}, "notes_on_the_results": {"notes": ["Because of the f moments of U, none of the figures below is given as a value.", "They are fitted to E = −Σ J e·e over pairs of unit vectors, so a positive J favours parallel spins. There are 7 couplings, out to 7.3 Å, which take in those of longer bonds. Of the couplings, 2 are too small to tell from none, and taken as none. The fit misses the energies by 0.01 meV per spin, where those energies span 10 meV per spin. The spins are U 1.0 μB, by the orders' net moments. Spin–orbit coupling is left out, and the functional describes the f moments of U badly, so what follows may be far from the truth.", "The chief couplings in meV, each with the first atom's number of such neighbours and how their spins lie: U–U −3.94 (2 at 4.08 Å, opposed), −2.14 (1 at 4.10 Å, opposed), −0.49 (1 at 4.35 Å, opposed), +0.04 (2 at 5.23 Å, half opposed), −0.01 (2 at 5.79 Å, parallel).", "All of one atom's couplings add up to: U +10.5 meV. In such a sum each counts as positive where it favours this order. In the model, parallel spins lie 10 meV per spin above this order, with the structure held.", "In the model this order is stable against every small turn, so no spiral, canting or other order lies lower.", "In a classical Monte Carlo (UppASD) it orders at 12 K, against 41 K in mean field. In one direction its order has next to no stiffness, since its layers or chains are hardly coupled or since couplings cancel, and a lone layer or chain of such spins never quite orders. So the Monte Carlo's figure is only an estimate: the temperature at which the order spreads across the finite sample that was simulated, or across one of its layers. Whether and where the real crystal orders would depend on its anisotropy and on quantum fluctuations, which are left out. The Curie–Weiss temperature is −40 K for these classical spins.", "Magnons, by UppASD's linear spin-wave theory without anisotropy: their band is 21 meV wide, and long waves travel at 11 km/s in the fastest direction. The long waves' speed in the slowest direction couldn't be settled.", "The remaining notes are on the crystal's structure and ground state.", "The crystal's relaxation moved far from the starting structure.", "The crystal lies 42 meV per atom above another structure of this formula, one from our own calculations in space group C2/m too but with its atoms arranged differently."]}, "run_times": {"this_property": ["r²SCAN+rVV10 single point, 14 runs (18 atoms, spin-polarised): from 8 s (36 k-points) to 20 s (3×3×3 k-mesh) on 16 vCPUs (Intel Xeon), summing to 3.1 min.", "r²SCAN+rVV10 single point, 2 runs (9 atoms, 48 k-points, spin-polarised): 18 to 25 s each on 4 vCPUs (Intel Xeon).", "UppASD, classical Heisenberg Monte Carlo temperature scan with the model's ground state and spin waves (4 spins and 16 couplings per cell, supercells of some thousands of spins): 82 s on 16 vCPUs (AMD EPYC).", "Together these used 75 vCPU-minutes."]}}